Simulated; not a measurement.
{"material": "P2₁/m Pt₆Si₅(001) on P6₃/mmc Nb₂AlC(0001)", "family": "joints between two conductors", "design": {"substrate": "Nb2AlC", "film": "Pt6Si5", "fit": 1}, "method": "One abrupt interface between two stoichiometric slabs in vacuum, at 0 K, with the film strained to the substrate. Indices are on the axes of each space group's standard setting. Each crystal was relaxed beforehand in r²SCAN+rVV10 in VASP. The learned potential PET-MAD ranked its faces and endings, and with D3 chose the arrangement, and but for magnetic metals and some other magnets set the film's thinning and inner displacements and each slab's far face, which DFT holds as they are. r²SCAN+rVV10 in our DFT code (PAW, 480 eV, dipole correction) relaxed up to 6 Å on each side of the interface, and the same atoms of each slab alone, for up to three pairs of endings. The values are those of the pair with the highest work of separation less the cost of its two cuts, which is the potential's less what the bare slabs gain in DFT.", "check_against_measurements": {"summary": "The works were compared with published values for 30 pairs. The 6 pairs of solid elements, whose values rest on estimated surface energies, were 0.27 J/m² off (root mean square), but the 24 of a metal on a carbide, nitride or boride, mostly measured as liquid drops and then raised by 28% (the median by which the solid metals' calculated surface energies exceed their liquids' measured surface tensions), were 1.3 J/m² too high on average, and their differences hardly beat predicting none (1.15 against 1.26 J/m²). The work functions of 41 faces, nearly all of elements, were 0.31 eV off, and 0.11 eV too low on average. Works between other compounds, and the distance, are unchecked. About a fifth of the library was added after this comparison: most of its magnets, ordered alloys and semimetals, every crystal of over 24 atoms, and those with Pr, Nd or a noble gas.", "properties": {"work of separation": {"bar": "missed, with an error in a change of 1.18 J/m², against a bar of 0.45 and 1.44 for predicting no change", "least_change_taken_as_resolved": "1.45 J/m²"}, "contact potential": {"bar": "missed, with an error in a change of 0.41 eV, against a bar of 0.30 and 0.82 for predicting no change", "least_change_taken_as_resolved": "0.45 eV"}}}, "warnings": ["Nothing tests how far the two crystals would react in time, or whether this interface could be grown. Other faces, endings or oxygen contents can give very different values."], "caution": "Some of these results are doubtful; see the notes after them.", "substrate": {"formula": "Nb2AlC", "space_group": "P6_3/mmc", "lattice_lengths_A": [3.097, 3.097, 13.922], "face": "(0001)", "cells_in_the_ending": 1, "outer_planes_before_relaxing": "Nb, C at 1.3 Å, Nb at 2.5 Å", "on_the_relaxed_bare_face": "each element's outermost atom lies at a depth of 0.0 Å for Nb, 1.2 Å for C and 4.7 Å for Al", "bare_work_function_eV": 4.84}, "film": {"formula": "Pt6Si5", "space_group": "P2_1/m", "lattice_lengths_A": [6.174, 3.518, 15.455], "face": "(001)", "cells_in_the_ending": 1, "outer_planes_before_relaxing": "Si, PtSi at 0.8 Å, Pt₂ at 2.5 Å", "on_the_relaxed_bare_face": "each element's outermost atom lies at a depth of 0.0 Å for Si and 0.6 Å for Pt", "note": "The lattice lengths are the unstrained crystal's, and the bare levels the strained film's.", "bare_work_function_eV": 5.11}, "fit": "3 cells of Pt₆Si₅(001) on 8 of Nb₂AlC(0001), with [100] along [11-20], in 66.4 Å² and 130 atoms; the film is strained by +1.6% and +0.3% in the plane and −0.5% along its normal", "values": {"work_of_separation_J_per_m2": 4.85, "shortest_distance_across_A": 2.46, "contact_potential_eV": 0.28}, "standard_errors": {"work_of_separation_J_per_m2": 0.15, "contact_potential_eV": 0.04, "shortest_distance_across_A": 0.09}, "definitions": {"work_of_separation_J_per_m2": "The energy to part the interface into two relaxed slabs, with the film still strained.", "shortest_distance_across_A": "The shortest distance between an atom of the substrate and one of the film.", "contact_potential_eV": "The film's work function less the substrate's, on the bare faces that join.", "standard_errors": "Rough allowances for tied endings, a field in a slab, charge in r²SCAN's bands or a semimetal's gap on the k-mesh. They aren't statistical, and leave out the method's own error."}, "search": ["the learned potential PET-MAD, with D3's dispersion, relaxed 96 placings of 6 pairs of endings, and has a work of separation of 5.19 J/m² for this one", "Nb₂AlC ends, before relaxing and in one cell of its face, in Nb, C at 1.3 Å, Nb at 2.5 Å", "Pt₆Si₅ ends, before relaxing and in one cell of its face, in Si, PtSi at 0.8 Å, Pt₂ at 2.5 Å"], "other_endings": ["in the same DFT with Pt₆Si₅ ending in PtSi, Pt at 0.4 Å, Pt at 2.0 Å, PtSi at 2.3 Å, which ranks 0.17 J/m² behind: contact potential +0.36 eV and work of separation 4.77 J/m², with a bare work function of 5.20 eV for Pt₆Si₅ and Si–Nb nearest across (its joined cell's furthest atom, of Pt, moved 1.02 Å)", "in the same DFT with Pt₆Si₅ ending in Pt, PtSi at 0.4 Å, Si at 1.7 Å, PtSi at 2.6 Å, which ranks 0.22 J/m² behind: contact potential +0.33 eV and work of separation 4.55 J/m², with a bare work function of 5.16 eV for Pt₆Si₅ and Pt–Nb nearest across (its joined cell's furthest atom, of Pt, moved 0.58 Å)", "another pair of endings ties with the first, in this ranking or in the potential's alone, so its values could have come first"], "bonding": "shortest distance across 2.46 Å (Si–Nb, the film's atom first); contacts within 1.17 times their covalent radii and 0.7 Å of both atoms' shortest: Si–Nb 22.6 per nm² at 2.46–3.17 Å, Pt–Nb 12.0 per nm² at 2.61–3.00 Å", "structure": {"cell_A": [[6.193, 0.0, 0.0], [0.0, 10.727, 0.0], [0.0, 0.0, 40.32]], "symbols": "Al Nb C Nb Al Nb C Nb Al Nb C Nb Al Nb C Nb Al Nb C Nb Al Nb C Nb Al Nb C Nb Al Nb C Nb Al Nb C Nb Al Nb C Nb Al Nb C Nb Al Nb C Nb Al Nb C Nb Al Nb C Nb Al Nb C Nb Al Nb C Nb Pt Si Pt Pt Si Pt Si Pt Si Pt Pt Si Si Pt Pt Si Si Pt Pt Si Pt Si Pt Si Pt Pt Si Pt Si Pt Si Pt Pt Si Si Pt Pt Si Si Pt Pt Si Pt Si Pt Si Pt Pt Si Pt Si Pt Si Pt Pt Si Si Pt Pt Si Si Pt Pt Si Pt Si", "substrate_atoms": 64, "positions_from_the_learned_potential_A": [[0.0, 1.79, 6.62], [1.55, 0.89, 8.83], [6.19, 0.0, 10.07], [-0.0, 1.79, 11.32], [1.55, 0.89, 13.55], [0.02, 1.78, 15.8], [0.01, 0.02, 17.05], [1.55, 0.92, 18.38], [3.1, 1.79, 6.62], [4.64, 0.89, 8.83], [3.1, 0.0, 10.07], [3.1, 1.79, 11.32], [4.64, 0.89, 13.55], [3.1, 1.78, 15.77], [3.08, 0.04, 17.06], [4.64, 0.91, 18.33], [1.55, 4.47, 6.62], [3.1, 3.57, 8.83], [1.55, 2.68, 10.07], [1.55, 4.47, 11.32], [3.1, 3.58, 13.55], [1.56, 4.47, 15.79], [1.6, 2.66, 17.05], [3.17, 3.58, 18.2], [0.0, 7.15, 6.62], [1.55, 6.26, 8.83], [6.19, 5.36, 10.07], [-0.0, 7.15, 11.32], [1.55, 6.26, 13.55], [6.19, 7.14, 15.77], [0.01, 5.4, 17.02], [1.54, 6.25, 18.36], [4.65, 4.47, 6.62], [6.19, 3.57, 8.83], [4.64, 2.68, 10.07], [4.64, 4.47, 11.32], [-0.0, 3.58, 13.55], [4.65, 4.47, 15.78], [4.66, 2.65, 17.0], [6.19, 3.59, 18.18], [3.1, 7.15, 6.62], [4.64, 6.26, 8.83], [3.1, 5.36, 10.07], [3.1, 7.15, 11.32], [4.64, 6.26, 13.55], [3.08, 7.12, 15.78], [3.08, 5.36, 17.04], [4.64, 6.25, 18.31], [1.55, 9.83, 6.62], [3.1, 8.94, 8.83], [1.55, 8.05, 10.07], [1.55, 9.83, 11.32], [3.1, 8.94, 13.55], [1.54, 9.85, 15.79], [1.51, 8.02, 16.99], [3.08, 8.93, 18.1], [4.65, 9.83, 6.62], [6.19, 8.94, 8.83], [4.64, 8.05, 10.07], [4.64, 9.83, 11.32], [6.19, 8.94, 13.55], [4.65, 9.86, 15.78], [4.65, 8.02, 16.97], [6.15, 8.94, 18.22], [2.12, 1.8, 33.68], [3.64, 3.59, 33.7], [5.97, 3.59, 33.27], [4.26, 1.8, 31.78], [0.42, 1.8, 31.73], [1.97, 3.59, 31.43], [3.93, 3.59, 30.09], [5.49, 1.81, 29.3], [1.17, 3.59, 29.23], [3.75, 3.59, 27.71], [1.42, 1.79, 27.62], [5.2, 1.81, 26.8], [2.1, 3.61, 25.95], [4.36, 3.62, 24.84], [0.68, 1.85, 24.95], [3.08, 1.81, 23.9], [0.04, 3.61, 23.12], [4.1, 3.6, 21.89], [1.34, 1.69, 22.29], [5.68, 2.29, 20.45], [1.69, 3.62, 20.34], [3.2, 1.6, 20.53], [2.12, 8.95, 33.68], [3.64, 0.01, 33.7], [5.97, 0.02, 33.27], [4.26, 8.96, 31.78], [0.42, 8.95, 31.73], [1.97, 0.01, 31.43], [3.93, 0.02, 30.09], [5.49, 8.96, 29.3], [1.17, 0.02, 29.23], [3.75, 0.01, 27.71], [1.42, 8.94, 27.62], [5.2, 8.96, 26.8], [2.1, 0.03, 25.95], [4.41, 0.07, 24.99], [0.67, 8.99, 25.0], [3.07, 8.98, 24.03], [6.06, 10.7, 23.16], [3.72, 10.61, 22.23], [1.35, 8.96, 22.41], [4.28, 8.97, 20.4], [6.06, 10.64, 20.62], [1.71, 9.03, 20.15], [2.12, 5.38, 33.68], [3.64, 7.16, 33.7], [5.97, 7.17, 33.27], [4.26, 5.38, 31.78], [0.42, 5.38, 31.73], [1.97, 7.17, 31.43], [3.93, 7.17, 30.09], [5.49, 5.38, 29.3], [1.17, 7.17, 29.23], [3.75, 7.16, 27.71], [1.42, 5.36, 27.62], [5.2, 5.38, 26.8], [2.1, 7.18, 25.95], [4.41, 7.17, 24.99], [0.68, 5.39, 24.95], [3.07, 5.42, 23.91], [6.05, 7.23, 23.15], [3.73, 7.32, 22.23], [1.34, 5.52, 22.29], [5.65, 4.9, 20.45], [6.07, 7.28, 20.59], [3.2, 5.62, 20.55]], "relaxed_positions_A": [[0.0, 1.79, 6.62], [1.55, 0.89, 8.83], [6.19, 0.0, 10.07], [0.0, 1.79, 11.32], [1.55, 0.89, 13.55], [0.01, 1.78, 15.8], [0.0, 0.01, 17.07], [1.55, 0.91, 18.41], [3.1, 1.79, 6.62], [4.64, 0.89, 8.83], [3.1, 0.0, 10.07], [3.1, 1.79, 11.32], [4.64, 0.89, 13.55], [3.1, 1.78, 15.79], [3.08, 0.03, 17.07], [4.65, 0.92, 18.35], [1.55, 4.47, 6.62], [3.1, 3.57, 8.83], [1.55, 2.68, 10.07], [1.55, 4.47, 11.32], [3.1, 3.58, 13.55], [1.55, 4.47, 15.79], [1.58, 2.68, 17.05], [3.15, 3.56, 18.2], [0.0, 7.15, 6.62], [1.55, 6.26, 8.83], [6.19, 5.36, 10.07], [0.0, 7.15, 11.32], [1.55, 6.26, 13.55], [6.19, 7.15, 15.8], [-0.0, 5.38, 17.03], [1.53, 6.25, 18.37], [4.65, 4.47, 6.62], [6.19, 3.57, 8.83], [4.64, 2.68, 10.07], [4.64, 4.47, 11.32], [0.0, 3.58, 13.55], [4.65, 4.48, 15.77], [4.66, 2.66, 17.0], [6.19, 3.58, 18.22], [3.1, 7.15, 6.62], [4.64, 6.26, 8.83], [3.1, 5.36, 10.07], [3.1, 7.15, 11.32], [4.64, 6.26, 13.55], [3.08, 7.13, 15.81], [3.09, 5.35, 17.05], [4.64, 6.24, 18.33], [1.55, 9.83, 6.62], [3.1, 8.94, 8.83], [1.55, 8.05, 10.07], [1.55, 9.83, 11.32], [3.1, 8.94, 13.55], [1.53, 9.85, 15.8], [1.51, 8.03, 17.04], [3.08, 8.94, 18.17], [4.65, 9.83, 6.62], [6.19, 8.94, 8.83], [4.64, 8.05, 10.07], [4.64, 9.83, 11.32], [6.19, 8.94, 13.55], [4.64, 9.86, 15.8], [4.65, 8.03, 17.01], [6.14, 8.94, 18.27], [2.14, 1.82, 33.74], [3.66, 3.61, 33.76], [5.99, 3.61, 33.33], [4.28, 1.82, 31.84], [0.44, 1.82, 31.79], [1.99, 3.61, 31.49], [3.95, 3.61, 30.15], [5.51, 1.83, 29.35], [1.19, 3.61, 29.29], [3.77, 3.61, 27.76], [1.44, 1.81, 27.68], [5.22, 1.83, 26.86], [2.12, 3.63, 26.01], [4.4, 3.63, 24.91], [0.68, 1.86, 25.03], [3.1, 1.82, 23.97], [0.05, 3.63, 23.18], [4.14, 3.62, 21.97], [1.34, 1.75, 22.37], [5.68, 2.3, 20.49], [1.72, 3.63, 20.38], [3.16, 1.61, 20.57], [2.14, 8.97, 33.74], [3.66, 0.03, 33.76], [5.99, 0.04, 33.33], [4.28, 8.98, 31.84], [0.44, 8.97, 31.79], [1.99, 0.03, 31.49], [3.95, 0.04, 30.15], [5.51, 8.98, 29.35], [1.19, 0.04, 29.29], [3.77, 0.03, 27.76], [1.44, 8.96, 27.68], [5.22, 8.98, 26.86], [2.12, 0.05, 26.01], [4.45, 0.07, 25.06], [0.68, 9.0, 25.08], [3.12, 8.99, 24.07], [6.1, 10.74, 23.24], [3.77, 10.72, 22.34], [1.39, 8.99, 22.47], [4.25, 8.96, 20.53], [6.04, 10.65, 20.67], [1.72, 9.17, 20.21], [2.14, 5.4, 33.74], [3.66, 7.19, 33.76], [5.99, 7.19, 33.33], [4.28, 5.4, 31.84], [0.44, 5.4, 31.79], [1.99, 7.19, 31.49], [3.95, 7.19, 30.15], [5.51, 5.4, 29.35], [1.19, 7.19, 29.29], [3.77, 7.18, 27.76], [1.44, 5.38, 27.68], [5.22, 5.4, 26.86], [2.12, 7.2, 26.01], [4.45, 7.19, 25.06], [0.68, 5.41, 25.03], [3.1, 5.43, 23.98], [6.11, 7.24, 23.23], [3.8, 7.26, 22.33], [1.36, 5.51, 22.36], [5.67, 4.95, 20.5], [6.11, 7.33, 20.64], [3.17, 5.65, 20.59]], "largest_force_eV_per_A": 0.091}, "notes_on_the_results": {"warnings": ["The joined cell has rearranged, moving an atom of Si in Pt₆Si₅ by 2.1 Å, and another search could end elsewhere."]}, "run_times": ["structure search with the learned potential PET-MAD and D3 (130 atoms): 424 s on 16 vCPUs (AMD EPYC).", "r²SCAN+rVV10 relaxation of a slab in our DFT code, 7 runs (64 to 130 atoms): 54 to 717 s each on 16 vCPUs (AMD EPYC).", "r²SCAN+rVV10 single point of a slab in our DFT code, 7 runs (64 to 130 atoms): 78 to 396 s each on 16 vCPUs (AMD EPYC, Intel Xeon)."]}